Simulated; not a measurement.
{"formula": "BaMg2Tl2", "space_group": "I4/mmm", "property": "Bader charges", "method": {"name": "r²SCAN, with Bader's analysis of the density", "program": "our DFT code", "known_error": "In our tests on over 100 crystals, our DFT code's and VASP's mean charges of an element differed by 0.01 e in the median, and by about 0.3 e at most, in perchlorates, where our DFT code's match a calculation with all the electrons."}, "notes": ["A Bader charge is not an oxidation state: in a salt it's usually smaller, and in an alloy it also counts how the atoms share the space.", "Our own script averages the atoms' charges, and gives any maximum of the density on a bond between two like atoms of a non-metal or metalloid to those atoms.", "Electrons between the atoms, as in an electride, count as an atom's unless the density has a maximum there.", "The values leave out spin–orbit coupling."], "structure": {"cell": {"a": 4.89, "c": 12.623}, "sites": [["Ba", "2a", 0, 0, 0], ["Mg", "4d", 0, 0.5, 0.25], ["Tl", "4e", 0, 0, 0.3806]], "relaxed_in": "r²SCAN", "starting_structure": "a calculated one from the Open Quantum Materials Database"}, "values": {"mean_charges_e": {"Ba": 1.25, "Mg": 1.29, "Tl": -1.92}, "mean_basin_volumes_Å3": {"Ba": 30.9, "Mg": 10.6, "Tl": 49.4}}, "ground_state": {"method": "r²SCAN", "program": "our DFT code", "energy_above_hull_meV_per_atom": 0, "magnetic_order": "none"}, "run_times": {"this_property": ["Our DFT code, r²SCAN single point with Bader charges (5 atoms, 576 k-points): 6 s on 4 vCPUs (AMD EPYC)."]}}